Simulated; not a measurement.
{"formula": "Ta4ZnSi", "space_group": "P4/mcc", "property": "optical response and colour of a metal", "method": {"name": "r²SCAN", "program": "dft", "known_error": "In our tests on 21 metals, its reflectance near 633 nm missed the measured one by 4 percentage points in the median, but by 19 to 28 in copper, TiN and AuAl₂, and in an earlier test by 38 in VN."}, "notes": ["The spectrum is that of independent particles, without local fields or spin–orbit coupling. The free electrons' damping isn't calculated, but taken as 0.1 eV. The transitions between bands are smeared by 0.1 eV, and their lifetimes, which would smooth peaks and dips, are left out.", "A reflectance is a flat surface's at normal incidence, and the colour is that of its mirror reflection in daylight. They and ε are means over polarisations. The film is free-standing and has that mean ε, and the sunlight is AM1.5G. The sphere is far smaller than the wavelength, and a value for a range is a mean over photon energy.", "The lowest plasmon is taken as the first energy at which ε₁ rises through zero with an ε₂ under 2, or under 5 if that zero is sharp. The strongest peak of energy loss can lie far higher. Over 8 eV ε₁ often grazes zero, so the plasmon can be many eV wide, and another zero could have counted. Its energy hasn't been tested against measurement."], "structure": {"cell": {"a": 6.215, "c": 5.041}, "sites": [["Ta", "8m", 0.1625, 0.3449, 0], ["Zn", "2a", 0, 0, 0.25], ["Si", "2c", 0.5, 0.5, 0.25]], "relaxed_in": "r²SCAN", "starting_structure": "a calculated one from the Alexandria database"}, "values": {"unscreened_plasma_energy_of_free_electrons_eV": 3.59, "least_unscreened_plasma_energy_over_polarisations_eV": 3.13, "polarisation_of_plasmon_and_onset": "along c", "lowest_plasmon_eV": 20.25, "interband_onset_eV": null, "reflectance_percent": {"450 nm": 51, "550 nm": 54, "633 nm": 54, "650 nm": 55}, "permittivity_at_633_nm": {"ε1": 4.5, "ε2": 24}, "interband_ε2": {"0.5 eV": 51, "0.75 eV": 32, "1 eV": 27, "1.25 eV": 25, "1.5 eV": 26, "2 eV": 23, "3 eV": 17, "5 eV": 9.3}, "colour_CIELAB": {"L*": 78, "a*": -2, "b*": 2, "C*": 3}, "sunlight_absorbed_by_an_opaque_piece_percent": 44, "daylight_through_a_10_nm_film_percent": 19, "width_of_hyperbolic_range_eV": 0.0, "absorption_of_a_small_sphere_in_water_um2_per_um3": {"400 to 700 nm": 12, "700 to 1350 nm": 4.5}, "mean_interband_ε2_from_800_to_2500_nm": 30}, "ground_state": {"method": "r²SCAN", "program": "dft", "energy_above_hull_meV_per_atom": 30, "magnetic_order": "none"}, "notes_on_the_results": {"notes": ["The free electrons' plasma energy is 3.59 eV (3.1 across c and 4.4 along c). The plasmon is given for light polarised along c, where the crystal conducts best. That polarisation's ε₁ first rises through zero at 1.28 eV, but with an ε₂ of 23 that is too damped to count as a plasmon. The lowest zero that is sharp, or has little loss, is the plasmon at 20.25 eV.", "For light polarised along c, the ε₂ of the transitions between bands is already over 1 at 0.3 eV, the lowest energy that is looked at, so no onset is given. A clear window, in which it stays under 1 just above the plasmon, is looked for only where the plasmon lies under 5 eV.", "At 633 nm, by axis, ε is 6.8 + 27i across c and −0.14 + 18i along c. Depending on the polarisation, it reflects 55% across c and 52% along c, a contrast of 3 points.", "The absorption of a small sphere of it in water has no strong, clear peak between 0.5 and 5 eV, but rises to 50 μm² per μm³ by 5 eV. The sphere's plasmon needs ε₁ near −3.5 and a small ε₂.", "From 2.90 eV to 4.32 eV, ε₁ is negative for one polarisation and positive for another, and that is the widest of several such stretches. But to count as hyperbolic it has to be larger in size than ε₂ in both, and no such range is 0.05 eV wide. Within that stretch it comes nearest at 3.40 eV, where ε is −1.8 + 15i across c and 1.7 + 12i along c.", "The remaining notes are on the crystal's structure and ground state.", "Another structure of this formula, one built by analogy with a form of Ta₄NiSi, in space group I422, lies 18 meV per atom below the crystal."]}, "run_times": {"this_property": ["r²SCAN single point with independent-particle optics (12 atoms, 300 k-points, 150-point k-mesh for the optics, 169 bands, k·p interpolation between the k-points): 75 s on 4 vCPUs (AMD EPYC)."]}}